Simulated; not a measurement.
{"formula": "Mg3Pt2", "space_group": "P-3m1", "property": "optical response and colour of a metal", "method": {"name": "r²SCAN", "program": "dft", "known_error": "In our tests on 21 metals, its reflectance near 633 nm missed the measured one by 4 percentage points in the median, but by 19 to 28 in copper, TiN and AuAl₂, and in an earlier test by 38 in VN."}, "notes": ["The spectrum is that of independent particles, without local fields or spin–orbit coupling. The free electrons' damping isn't calculated, but taken as 0.1 eV. The transitions between bands are smeared by 0.1 eV, and their lifetimes, which would smooth peaks and dips, are left out.", "A reflectance is a flat surface's at normal incidence, and the colour is that of its mirror reflection in daylight. They and ε are means over polarisations. The film is free-standing and has that mean ε, and the sunlight is AM1.5G. The sphere is far smaller than the wavelength, and a value for a range is a mean over photon energy. The dip is the lowest clear local minimum from 390 to 750 nm, and its place is only rough.", "The lowest plasmon is taken as the first energy at which ε₁ rises through zero with an ε₂ under 2, or under 5 if that zero is sharp. The strongest peak of energy loss can lie far higher. Over 8 eV ε₁ often grazes zero, so the plasmon can be many eV wide, and another zero could have counted. Its energy hasn't been tested against measurement."], "caution": "The crystal's structure or ground state is in some doubt; see the notes after the results.", "values": {"unscreened_plasma_energy_of_free_electrons_eV": 5.77, "least_unscreened_plasma_energy_over_polarisations_eV": 5.41, "polarisation_of_plasmon_and_onset": "none, as they are those of the mean ε", "lowest_plasmon_eV": 12.54, "interband_onset_eV": null, "reflectance_percent": {"450 nm": 61, "550 nm": 58, "633 nm": 60, "650 nm": 61}, "permittivity_at_633_nm": {"ε1": -6.8, "ε2": 14}, "dip_in_reflectance": {"wavelength_nm": 590, "reflectance_percent": 58}, "interband_ε2": {"0.5 eV": 49, "0.75 eV": 34, "1 eV": 19, "1.25 eV": 23, "1.5 eV": 22, "2 eV": 14, "3 eV": 8.3, "5 eV": 3.4}, "plasmonic_quality_−ε1/ε2_at_633_nm": 0.47, "colour_CIELAB": {"L*": 81, "a*": 0, "b*": -2, "C*": 2}, "sunlight_absorbed_by_an_opaque_piece_percent": 33, "daylight_through_a_10_nm_film_percent": 28, "width_of_hyperbolic_range_eV": 0.0, "absorption_of_a_small_sphere_in_water_um2_per_um3": {"400 to 700 nm": 21, "700 to 1350 nm": 5.4}, "mean_interband_ε2_from_800_to_2500_nm": 27}, "structure": {"cell": {"a": 4.438, "c": 5.381}, "sites": [["Mg", "1a", 0, 0, 0], ["Mg", "2d", "1/3", "2/3", 0.3504], ["Pt", "2d", "1/3", "2/3", 0.8476]], "relaxed_in": "r²SCAN", "starting_structure": "a calculated one from the Alexandria database"}, "ground_state": {"method": "r²SCAN", "program": "dft", "energy_above_hull_meV_per_atom": 71, "magnetic_order": "none"}, "notes_on_the_results": {"notes": ["The free electrons' plasma energy is 5.77 eV (5.9 across c and 5.4 along c). The mean ε₁ first rises through zero at 6.32 eV, but with an ε₂ of 2.2 that is too damped to count as a plasmon. With such a loss a zero counts only if its width is under a fifth of its energy, and this one's width is 2.78 eV. The lowest zero that is sharp, or has little loss, is the plasmon at 12.54 eV.", "The mean ε₂ of the transitions between bands is already over 1 at 0.3 eV, the lowest energy that is looked at, so no onset is given. A clear window, in which it stays under 1 just above the plasmon, is looked for only where the plasmon lies under 5 eV.", "At 633 nm, depending on the polarisation, it reflects 58% across c and 63% along c, a contrast of 5 points.", "The absorption of a small sphere of it in water has no strong, clear peak between 0.5 and 5 eV, but rises to 132 μm² per μm³ by 5 eV. The sphere's plasmon needs ε₁ near −3.5 and a small ε₂.", "The remaining notes are on the crystal's structure and ground state.", "The crystal lies 71 meV per atom above another structure of this formula, one from our own calculations in space group C2/c."]}, "run_times": {"this_property": ["r²SCAN single point with independent-particle optics (5 atoms, 800 k-points, 73 bands, k·p interpolation between the k-points): 47 s on 4 vCPUs (Intel Xeon)."]}}